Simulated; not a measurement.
{"formula": "LaPdAuSn", "space_group": "P6_3mc", "property": "Mössbauer parameters", "of": {"nucleus": "197Au"}, "method": {"name": "r²SCAN", "program": "dft", "known_error": "Those of linear gold(I) were 11 to 38% too small, and those of square-planar gold(III) up to 1.9 mm/s off, most of all where the measured one is near zero."}, "notes": ["Spin–orbit coupling is left out, which can move the gradients at and beside Au and Sn. In our tests it moved some heavy elements' by next to nothing, and Bi's in Bi₂Se₃ by over half.", "The line was fitted to shifts from −1.47 to +2.45 mm/s, so one outside that range may be further off."], "structure": {"cell": {"a": 4.709, "c": 9.591}, "sites": [["La", "2b", "1/3", "2/3", 0], ["Pd", "2b", "1/3", "2/3", 0.3363], ["Au", "2b", "1/3", "2/3", 0.663], ["Sn", "2a", 0, 0, 0.2659]], "relaxed_in": "r²SCAN", "starting_structure": "a calculated one from the Open Quantum Materials Database"}, "values": {"sites": {"Au": {"isomer_shift_mm_per_s": null, "quadrupole_splitting_mm_per_s": 0.66, "Vzz_1e21_V_per_m2": 6.26, "asymmetry": 0, "Vzz_axis": "along c (along its bonds to La and Pd)"}}}, "ground_state": {"method": "r²SCAN", "program": "dft", "energy_above_hull_meV_per_atom": 65, "magnetic_order": "none"}, "notes_on_the_results": {"notes": ["The parameters are for atoms at rest. Velocities are for the γ ray of 77.3 keV. The splitting has the sign of eQVzz, for the ground level's tabulated quadrupole moment Q of +547 mb (Stone, IAEA, INDC(NDS)-0833, 2021).", "At Au the isomer shift comes out as +4.58 mm/s.", "By Löwdin's projections in the DFT code, Au's d orbitals hold 9.60 electrons, and dxy + dx²−y² − (dxz + dyz)/2 − dz² is −0.02, with z along the axis of Vzz. These counts move charge from anions to cations, so they compare only between sites with like neighbours, and to about 0.03 electron. A positive imbalance makes Vzz more positive, but uneven p orbitals, which aren't counted, often outweigh it.", "The isomer shift is against a source in Pt, from the density at the nucleus by a straight line that is fitted to the measured shifts of 12 sites. It misses those by nearly a fifth of their range, so the shift isn't given as a value."]}, "run_times": {"this_property": ["r²SCAN single point with electric field gradients (8 atoms, 2,601 k-points): 2.6 min on 4 vCPUs (Intel Xeon).", "r²SCAN single point with electric field gradients on a coarser k-mesh as a check (8 atoms, 1,372 k-points): 46 s on 4 vCPUs (Intel Xeon).", "r²SCAN single point (8 atoms, 726 k-points): 46 s on 4 vCPUs (Intel Xeon).", "Together these used 17 vCPU-minutes."]}}